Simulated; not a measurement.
{"formula": "KYb3F10", "space_group": "Fm-3m", "property": "magnetic ordering temperature, exchange couplings and magnons", "method": {"name": "r²SCAN fit to collinear orders' energies, with a classical Monte Carlo", "program": "The DFT code and UppASD 6.0.2", "known_error": "Our tests had too few crystals with such spins to give its error."}, "notes": ["These values belong to the calculated collinear order, which may well not be the real one, and another order would have others.", "The couplings are from the energies of collinear orders, with the relaxed crystal held. 12 runs were made, in cells of up to 56 atoms. The k-meshes have 16 to 27 points.", "The Curie–Weiss temperature is much rougher than an ordering temperature, and can have the wrong sign where couplings compete.", "With the same couplings, quantum spins S would have mean-field and Curie–Weiss temperatures (S + 1)/S times as large as these classical ones.", "The remaining notes are on the crystal's structure and ground state.", "r²SCAN binds trivalent Yb too weakly, by about 0.6 eV for each Yb atom beyond its usual error, and divalent YbCl₂ by 0.4, in our tests against measurement. It also puts Yb's filled 4f levels too high, which narrows the gap of a compound of divalent Yb or closes it.", "Beside the open 4f shell of trivalent Ce, Eu or Yb, the gap in r²SCAN usually opens at the 4f levels, and was 4 to 8 times too narrow in our tests on five oxides.", "With spin–orbit coupling a gap in r²SCAN is usually too narrow, so it needn't be nearer the real one than the gap without.", "r²SCAN can choose the wrong magnetic order, or give one to a crystal that really has none."], "caution": "The crystal's structure or ground state is in some doubt; see the notes after the results.", "structure": {"cell": {"a": 11.385}, "sites": [["K", "8c", 0.25, 0.25, 0.25], ["Yb", "24e", 0.2597, 0, 0], ["F", "32f", 0.3877, 0.3877, 0.3877], ["F", "48h", 0, 0.1655, 0.1655]], "relaxed_in": "r²SCAN", "starting_structure": "a measured one from the Crystallography Open Database"}, "values": {"curie_temperature_K": null}, "ground_state": {"method": "r²SCAN", "program": "dft", "energy_above_hull_meV_per_atom": 0, "magnetic_order": "ferromagnetic", "kind_of_order_is_decided_in_this_method": false}, "notes_on_the_results": {"notes": ["Because of the f moments of Yb, none of the figures below is given as a value.", "They are fitted to E = −Σ J e·e over pairs of unit vectors, so a positive J favours parallel spins. There are 6 couplings, out to 7.0 Å, which take in those of longer bonds. Of the couplings, 1 is too small to tell from none, and taken as none. The fit misses the energies by 0.00 meV per spin, where those energies span 0.40 meV per spin. The spins are Yb 1.0 μB, by the orders' net moments. Spin–orbit coupling is left out, and the functional describes the f moments of Yb badly, so what follows may be far from the truth.", "The chief couplings in meV, each with the first atom's number of such neighbours: Yb–Yb +0.06 (4 at 3.87 Å), +0.09 (4 at 4.18 Å), 0.00 (4 at 5.70 Å), −0.02 (1 at 5.91 Å), 0.00 (16 at 6.97 Å).", "All of one atom's couplings add up to: Yb +0.57 meV.", "In the model this order is stable against every small turn, so no spiral, canting or other order lies lower.", "In a classical Monte Carlo (UppASD) it orders at 1.6 K, against 2.2 K in mean field. The Curie–Weiss temperature is +2.2 K for these classical spins.", "Magnons, by UppASD's linear spin-wave theory without anisotropy: their band is 1.8 meV wide, and the stiffness D of ħω = Dq² is 2.9 meV Å². That is an exchange stiffness A of 0.02 pJ/m.", "The remaining notes are on the crystal's structure and ground state.", "The magnetic order is undecided, since the lowest states are too close to rank with confidence.", "The ground state's band edges weren't searched for again with spin–orbit coupling, so its gap with that may be too wide."]}, "run_times": {"this_property": ["r²SCAN single point, 3 runs (28 atoms, 3×3×3 k-mesh, spin-polarised): 19 to 29 s each on 4 vCPUs (AMD EPYC), summing to 70 s.", "r²SCAN single point, 9 runs (56 atoms, spin-polarised): from 13 s (16 k-points) to 30 s (18 k-points) on 16 vCPUs (AMD EPYC), summing to 2.7 min.", "UppASD, classical Heisenberg Monte Carlo temperature scan with the model's ground state and spin waves (6 spins and 87 couplings per cell, supercells of some thousands of spins): 22 s on 16 vCPUs (AMD EPYC).", "Together these used 54 vCPU-minutes."]}}